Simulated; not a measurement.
{"formula": "ScMnAl5", "space_group": "P4/mmm", "property": "plasma frequency and Fermi velocity", "method": {"name": "r²SCAN", "program": "The DFT code and BoltzTraP2 26.3.1", "known_error": "In our tests on 28 metals, its plasma frequencies missed the measured ones by 13% in the median and were mostly too high, most of all in the magnets Fe and FeSn, at 1.7 and 2.6 times the measured."}, "notes": ["BoltzTraP2 interpolated the bands from 224 irreducible k-points. The sums over the Fermi surface are at 300 K, without spin–orbit coupling. The plasma frequency is Drude's, unscreened. All electrons are taken to have one mean free path λ, which isn't calculated. Correlations that make electrons heavier are left out.", "These are the figures of the magnetic order that is given, and can change much with that order.", "The remaining notes are on the crystal's structure and ground state.", "r²SCAN can give a metal moments that are too large, or that the real one lacks, and can choose the wrong order."], "caution": "The crystal's structure or ground state is in some doubt; see the notes after the results.", "values": {"plasma_frequency_eV": 3.43, "rms_fermi_velocity_1e5_m_per_s": 4.31, "resistivity_times_mean_free_path_1e-16_ohm_m2": 19.4, "lowest_plasma_frequency_eV": 3.23, "highest_plasma_frequency_eV": 3.82, "resistivity_times_mean_free_path_along_best_axis_1e-16_ohm_m2": 15.8, "resistivity_times_mean_free_path_along_worst_axis_1e-16_ohm_m2": 21.9}, "structure": {"cell": {"a": 4.209, "c": 6.683}, "sites": [["Sc", "1a", 0, 0, 0], ["Mn", "1b", 0, 0, 0.5], ["Al", "1c", 0.5, 0.5, 0], ["Al", "4i", 0, 0.5, 0.2989]], "relaxed_in": "r²SCAN", "starting_structure": "a calculated one from the Alexandria database"}, "ground_state": {"method": "r²SCAN", "program": "dft", "energy_above_hull_meV_per_atom": 64, "magnetic_order": "antiferromagnetic"}, "notes_on_the_results": {"notes": ["The plasma frequency is 3.23 eV in the ab plane and 3.82 along c, with a root mean square of 3.43. On their own k-mesh, these sums have 0.41 states per eV and atom at the Fermi level.", "The resistivity times λ is 21.9 × 10⁻¹⁶ Ω m² in the ab plane and 15.8 along c, with a harmonic mean of 19.4.", "The remaining notes are on the crystal's structure and ground state.", "Against the structure on which the magnetic orders were first compared, the lowest one's relaxation strains the crystal by up to 1.1%."]}, "run_times": {"this_property": ["r²SCAN single point with band energies, 5 runs (14 atoms, 360 k-points, spin-polarised): from 9 s (bands at 45 k-points) to 27 s (bands at 320 k-points) on 16 vCPUs (AMD EPYC), summing to 91 s.", "BoltzTraP2, band interpolation and Boltzmann transport, 3 runs (14 atoms): from 4 s (16 bands, 100 irreducible k-points) to 5 s (14 bands, 45 irreducible k-points) on 4 vCPUs, summing to 13 s.", "Together these used 25 vCPU-minutes."]}}